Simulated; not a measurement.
{"formula": "C13H14CuN4O2S", "space_group": "P-1", "property": "electric field gradients and quadrupole couplings", "method": {"name": "r²SCAN+rVV10", "program": "dft", "known_error": "In our tests on 74 crystals, none a known magnet or with a U, 83 quadrupole couplings lay typically 10% from the measured ones, but small ones can be far off, and in four salts with nearly degenerate d orbitals Fe's Mössbauer splittings were mostly 1.6 to 3 times too large."}, "notes": ["The gradients are for atoms at rest. Vzz is the tensor's principal value of largest size. A coupling is the size of eQVzz/h, for the isotope's tabulated quadrupole moment Q (Stone, IAEA, INDC(NDS)-0833, 2021). A site's number counts its element's sites in the structure's order.", "The gradients are those of the magnetic state, whose order, uneven filling of the orbitals or slight distortion can give a site a gradient or an asymmetry that the structure's symmetry forbids. Where it makes a site's atoms differ, the largest is given. An NQR line leaves out the hyperfine field of that order, which would split it.", "Our tests had no ²H, and no ¹⁴N in a molecule. Where water or a CH₃, NH₃ or NH₄ group turns, a measured coupling is an average, and can be far smaller.", "The remaining notes are on the crystal's structure and ground state.", "r²SCAN binds monovalent Cu in oxides too weakly against divalent Cu and the metal, by about 0.1 eV for each Cu atom in our test against measurement. So it makes Cu₂O unstable against CuO and Cu, though the real one is stable.", "Without a U, the gap in r²SCAN+rVV10 of a compound with moments on an open d shell can be several times too narrow.", "r²SCAN+rVV10 can choose the wrong magnetic order, or give one to a crystal that really has none."], "caution": "Some of these results are doubtful; see the notes after them.", "structure": {"cell": {"a": 7.841, "b": 9.367, "c": 9.897, "alpha": 92.58, "beta": 90.09, "gamma": 111.46}, "sites": [["Cu", "2i", 0.1269, 0.4648, 0.301], ["C", "2i", 0.0103, 0.6252, 0.1173], ["C", "2i", 0.0313, 0.2053, 0.0444], ["C", "2i", 0.0611, 0.9494, 0.3208], ["C", "2i", 0.0711, 0.2523, 0.5194], ["C", "2i", 0.11, 0.3209, 0.952], ["C", "2i", 0.1567, 0.8507, 0.9399], ["C", "2i", 0.2045, 0.6799, 0.1011], ["C", "2i", 0.2244, 0.5399, 0.7546], ["C", "2i", 0.251, 0.6462, 0.6472], ["C", "2i", 0.2752, 0.7954, 0.0103], ["C", "2i", 0.2967, 0.3863, 0.9169], ["C", "2i", 0.3545, 0.494, 0.8197], ["C", "2i", 0.4757, 0.0499, 0.6743], ["O", "2i", 0.2982, 0.619, 0.1754], ["O", "2i", 0.4004, 0.152, 0.7384], ["N", "2i", 0.05, 0.4787, 0.7893], ["N", "2i", 0.0911, 0.1629, 0.6136], ["N", "2i", 0.0982, 0.7518, 0.5068], ["N", "2i", 0.1016, 0.6634, 0.6076], ["H", "2i", 0.0104, 1.0315, 0.2777], ["H", "2i", 0.1177, 0.1578, 0.0977], ["H", "2i", 0.1176, 0.897, 0.2405], ["H", "2i", 0.1701, 0.0098, 0.3943], ["H", "2i", 0.2206, 0.1745, 0.6455], ["H", "2i", 0.2178, 0.9431, 0.8721], ["H", "2i", 0.3825, 0.7034, 0.6012], ["H", "2i", 0.3715, 0.9714, 0.6051], ["H", "2i", 0.3964, 0.3493, 0.9656], ["H", "2i", 0.422, 0.8445, 0.9948], ["H", "2i", 0.4022, 0.8876, 0.3824], ["H", "2i", 0.4973, 0.5408, 0.7919], ["H", "2i", 0.4868, 0.0175, 0.2511], ["H", "2i", 0.4957, 0.7559, 0.2282], ["S", "2i", 0.2719, 0.3667, 0.439]], "relaxed_in": "r²SCAN+rVV10", "starting_structure": "a measured one from the Crystallography Open Database"}, "values": {"sites": {"Cu": {"Vzz_1e21_V_per_m2": 5.57, "asymmetry": 0.29, "Vzz_axis": "towards a neighbouring N", "isotope": "63Cu", "quadrupole_coupling_size_MHz": 29.6, "highest_NQR_line_MHz": 15.0}, "C1": {"Vzz_1e21_V_per_m2": -2.27, "asymmetry": 0.72}, "C2": {"Vzz_1e21_V_per_m2": 1.87, "asymmetry": 0.36}, "C3": {"Vzz_1e21_V_per_m2": 3.22, "asymmetry": 0.07}, "C4": {"Vzz_1e21_V_per_m2": 2.22, "asymmetry": 0.48}, "C5": {"Vzz_1e21_V_per_m2": 2.66, "asymmetry": 0.2}, "C6": {"Vzz_1e21_V_per_m2": 3.25, "asymmetry": 0.17}, "C7": {"Vzz_1e21_V_per_m2": -3.02, "asymmetry": 0.55}, "C8": {"Vzz_1e21_V_per_m2": 2.36, "asymmetry": 0.88}, "C9": {"Vzz_1e21_V_per_m2": -1.79, "asymmetry": 0.92}, "C10": {"Vzz_1e21_V_per_m2": 1.7, "asymmetry": 0.14}, "C11": {"Vzz_1e21_V_per_m2": 3.64, "asymmetry": 0.11}, "C12": {"Vzz_1e21_V_per_m2": 2.55, "asymmetry": 0.3}, "C13": {"Vzz_1e21_V_per_m2": 3.88, "asymmetry": 0.15}, "O1": {"Vzz_1e21_V_per_m2": 13.0, "asymmetry": 0.16, "isotope": "17O", "quadrupole_coupling_size_MHz": 8.05, "highest_NQR_line_MHz": 2.4}, "O2": {"Vzz_1e21_V_per_m2": -15.6, "asymmetry": 1.0, "isotope": "17O", "quadrupole_coupling_size_MHz": 9.65, "highest_NQR_line_MHz": 2.55}, "N1": {"Vzz_1e21_V_per_m2": -4.96, "asymmetry": 0.25, "isotope": "14N", "quadrupole_coupling_size_MHz": 2.45, "highest_NQR_line_MHz": 1.99}, "N2": {"Vzz_1e21_V_per_m2": -6.58, "asymmetry": 0.58, "isotope": "14N", "quadrupole_coupling_size_MHz": 3.25, "highest_NQR_line_MHz": 2.91}, "N3": {"Vzz_1e21_V_per_m2": 7.84, "asymmetry": 0.56, "isotope": "14N", "quadrupole_coupling_size_MHz": 3.87, "highest_NQR_line_MHz": 3.45}, "N4": {"Vzz_1e21_V_per_m2": -6.09, "asymmetry": 0.31, "isotope": "14N", "quadrupole_coupling_size_MHz": 3.01, "highest_NQR_line_MHz": 2.49}, "H1": {"Vzz_1e21_V_per_m2": 2.8, "asymmetry": 0.08, "isotope": "2H", "quadrupole_coupling_size_MHz": 0.194, "highest_NQR_line_MHz": 0.149}, "H2": {"Vzz_1e21_V_per_m2": 2.92, "asymmetry": 0.09, "isotope": "2H", "quadrupole_coupling_size_MHz": 0.202, "highest_NQR_line_MHz": 0.156}, "H3": {"Vzz_1e21_V_per_m2": 2.72, "asymmetry": 0.07, "isotope": "2H", "quadrupole_coupling_size_MHz": 0.188, "highest_NQR_line_MHz": 0.144}, "H4": {"Vzz_1e21_V_per_m2": 2.77, "asymmetry": 0.07, "isotope": "2H", "quadrupole_coupling_size_MHz": 0.192, "highest_NQR_line_MHz": 0.147}, "H5": {"Vzz_1e21_V_per_m2": 2.71, "asymmetry": 0.2, "isotope": "2H", "quadrupole_coupling_size_MHz": 0.188, "highest_NQR_line_MHz": 0.15}, "H6": {"Vzz_1e21_V_per_m2": 2.75, "asymmetry": 0.07, "isotope": "2H", "quadrupole_coupling_size_MHz": 0.19, "highest_NQR_line_MHz": 0.146}, "H7": {"Vzz_1e21_V_per_m2": 2.78, "asymmetry": 0.08, "isotope": "2H", "quadrupole_coupling_size_MHz": 0.192, "highest_NQR_line_MHz": 0.148}, "H8": {"Vzz_1e21_V_per_m2": 2.67, "asymmetry": 0.09, "isotope": "2H", "quadrupole_coupling_size_MHz": 0.185, "highest_NQR_line_MHz": 0.143}, "H9": {"Vzz_1e21_V_per_m2": 2.85, "asymmetry": 0.04, "isotope": "2H", "quadrupole_coupling_size_MHz": 0.197, "highest_NQR_line_MHz": 0.149}, "H10": {"Vzz_1e21_V_per_m2": 2.89, "asymmetry": 0.07, "isotope": "2H", "quadrupole_coupling_size_MHz": 0.2, "highest_NQR_line_MHz": 0.154}, "H11": {"Vzz_1e21_V_per_m2": 2.62, "asymmetry": 0.08, "isotope": "2H", "quadrupole_coupling_size_MHz": 0.181, "highest_NQR_line_MHz": 0.139}, "H12": {"Vzz_1e21_V_per_m2": 2.86, "asymmetry": 0.05, "isotope": "2H", "quadrupole_coupling_size_MHz": 0.197, "highest_NQR_line_MHz": 0.151}, "H13": {"Vzz_1e21_V_per_m2": 2.68, "asymmetry": 0.09, "isotope": "2H", "quadrupole_coupling_size_MHz": 0.185, "highest_NQR_line_MHz": 0.143}, "H14": {"Vzz_1e21_V_per_m2": 3.01, "asymmetry": 0.17, "isotope": "2H", "quadrupole_coupling_size_MHz": 0.208, "highest_NQR_line_MHz": 0.165}, "S": {"Vzz_1e21_V_per_m2": 19.8, "asymmetry": 0.26, "isotope": "33S", "quadrupole_coupling_size_MHz": 33.3, "highest_NQR_line_MHz": 16.8}}}, "ground_state": {"method": "r²SCAN+rVV10", "program": "dft", "energy_above_hull_meV_per_atom": 237, "magnetic_order": "antiferromagnetic", "kind_of_order_is_decided_in_this_method": false}, "notes_on_the_results": {"notes": ["By Löwdin's projections, Cu's d orbitals hold 9.39 electrons, and dxy + dx²−y² − (dxz + dyz)/2 − dz² is +0.24, with z along the axis of Vzz. These counts move charge from anions to cations, so they compare only between sites with like neighbours, and to about 0.03 electron. A positive imbalance makes Vzz more positive, but uneven p orbitals, which aren't counted, often outweigh it.", "Where the asymmetry is near 1, Vzz's sign and axis say little.", "The remaining notes are on the crystal's structure and ground state.", "The magnetic order is undecided, since the lowest states are too close to rank with confidence.", "The gap depends on the order: in r²SCAN+rVV10 and on the same k-points, another state, with a net moment of 1.0 μB per formula unit, has a gap that is 0.07 eV narrower."]}, "run_times": {"this_property": ["r²SCAN+rVV10 single point with electric field gradients (70 atoms, 60 k-points, spin-polarised): 3.6 min on 16 vCPUs (Intel Xeon).", "r²SCAN+rVV10 single point (70 atoms, 60 k-points, spin-polarised): 4.4 min on 16 vCPUs (AMD EPYC).", "Together these used 2.1 vCPU-hours."]}}